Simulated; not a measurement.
{"formula": "FeCoPt3", "space_group": "P2_1/m", "property": "Bader charges", "method": {"name": "r²SCAN, with Bader's analysis of the density", "program": "our DFT code", "known_error": "In our tests on over 100 crystals, our DFT code's and VASP's mean charges of an element differed by 0.01 e in the median, and by about 0.3 e at most, in perchlorates, where our DFT code's match a calculation with all the electrons."}, "notes": ["Sites are numbered by element in the order of the structure's list, and are given only where an element's atoms differ by 0.05 e or more.", "A Bader charge is not an oxidation state: in a salt it's usually smaller, and in an alloy it also counts how the atoms share the space.", "Our own script averages the atoms' charges, and gives any maximum of the density on a bond between two like atoms of a non-metal or metalloid to those atoms.", "Electrons between the atoms, as in an electride, count as an atom's unless the density has a maximum there.", "The values leave out spin–orbit coupling.", "The remaining notes are on the crystal's structure and ground state.", "r²SCAN puts the magnetic metals Cr, Fe and Co too low in energy beside many of their compounds, so one that has been made can seem unstable, most of all where that element is among its competing phases.", "r²SCAN can give a metal moments that are too large, or that the real one lacks, and can choose the wrong order."], "structure": {"cell": {"a": 4.702, "b": 4.388, "c": 7.164, "beta": 108.86}, "sites": [["Fe", "2e", 0.2306, 0.25, 0.2978], ["Co", "2e", 0.6194, 0.25, 0.0966], ["Pt", "2e", 0.0492, 0.25, 0.9059], ["Pt", "2e", 0.4489, 0.25, 0.7117], ["Pt", "2e", 0.8259, 0.25, 0.4873]], "relaxed_in": "r²SCAN", "starting_structure": "a calculated one from the Alexandria database"}, "values": {"mean_charges_e": {"Fe": 0.92, "Co": 0.53, "Pt": -0.48}, "charges_of_unlike_sites_e": {"Pt1": -0.53, "Pt2": -0.47, "Pt3": -0.45}, "mean_basin_volumes_Å3": {"Fe": 9.7, "Co": 10.2, "Pt": 16.7}}, "ground_state": {"method": "r²SCAN", "program": "our DFT code", "energy_above_hull_meV_per_atom": 53, "magnetic_order": "ferromagnetic"}, "run_times": {"this_property": ["Our DFT code, r²SCAN single point with Bader charges (10 atoms, 640 k-points, spin-polarised): 4.5 min on 16 vCPUs (Intel Xeon)."]}}